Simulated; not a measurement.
{"series": "Core levels after a step on bare Ru(0001): MoO₂Cl₂ loses one Cl after another, the first as it arrives from the gas", "what_changes": "the number of ligands already lost", "about": "These values are gathered from the members' own records, and the series may have further members that aren't given here. A pair of members is compared in the methods that have both. The methods disagree on it if two put it in opposite orders, each by more than any stated margin, and it's otherwise too close to tell if one is within that margin. Signs are counted likewise. A percentage is null where the mean size is within the margin. Agreement between methods doesn't show that they're right.", "quantities": [{"quantity": "Mo 3d5/2 binding energy from the Fermi level, in eV", "methods_and_checks": ["Plane-wave PAW DFT in VASP 6.6.1, as the difference of total energies with and without a core hole, corrected on a surface for the hole's periodic images. Each functional takes the same structure, which r²SCAN+rVV10 in our DFT code relaxed, mostly from a learned potential's proposal. Each element's binding energies are tied to one measured line, so the functionals' agreement on their size shows little, and it's their changes between members that test them. The runs have a frozen core, and on our test molecules r²SCAN's 2p shifts of Al, Si, P and S were on average 6 to 7% larger than all-electron PySCF's, by up to 0.6 eV, and some metals' were off by as large a share or more. A small shift whose initial- and final-state parts nearly cancel can be off by a larger one. A member with unlike atoms of an element gives the sort that its note names. Unless the quantity names an element, that atom can be of another element from one member to the next, as the one that binds comes first. Outside metals each face has its own zero, its vacuum level, so a change of binding energy between faces includes that of their potentials, and spectra wouldn't show it as it stands. Members can differ in their site and coverage, and their own records have the known errors."], "members": [{"member": "0", "note": "3d5/2 of Mo in ClMoO2, bonded to 2 O and Cl, and to Ru of the surface; its sort is unchecked against measurements", "r²SCAN": 229.41, "RPBE": 229.25, "PBEsol": 229.22}, {"member": "1", "note": "3d5/2 of Mo in MoO2, bonded to 2 O, and to 2 Ru of the surface; its sort is unchecked against measurements", "r²SCAN": 228.71, "RPBE": 228.6, "PBEsol": 228.57}], "agreement": {"margin": 0.1, "all methods": {"on_each_member's_sign": {"agree": 2, "disagree": 0}, "on_each_pair's_order": {"agree": 1, "disagree": 0}}, "RPBE against r²SCAN": {"on_each_member's_sign": {"agree": 2, "disagree": 0}, "on_each_pair's_order": {"agree": 1, "disagree": 0}, "mean_difference": -0.135, "mean_absolute_difference_as_percent_of_the_mean_size": 0.1, "mean_absolute_difference_in_changes_between_members_as_percent_of_their_mean_size": 7.1}, "PBEsol against r²SCAN": {"on_each_member's_sign": {"agree": 2, "disagree": 0}, "on_each_pair's_order": {"agree": 1, "disagree": 0}, "mean_difference": -0.165, "mean_absolute_difference_as_percent_of_the_mean_size": 0.1, "mean_absolute_difference_in_changes_between_members_as_percent_of_their_mean_size": 7.1}}}, {"quantity": "Cl 2p3/2 binding energy from the Fermi level, in eV", "methods_and_checks": ["Plane-wave PAW DFT in VASP 6.6.1, as the difference of total energies with and without a core hole, corrected on a surface for the hole's periodic images. Each functional takes the same structure, which r²SCAN+rVV10 in our DFT code relaxed, mostly from a learned potential's proposal. Each element's binding energies are tied to one measured line, so the functionals' agreement on their size shows little, and it's their changes between members that test them. The runs have a frozen core, and on our test molecules r²SCAN's 2p shifts of Al, Si, P and S were on average 6 to 7% larger than all-electron PySCF's, by up to 0.6 eV, and some metals' were off by as large a share or more. A small shift whose initial- and final-state parts nearly cancel can be off by a larger one. A member with unlike atoms of an element gives the sort that its note names. Unless the quantity names an element, that atom can be of another element from one member to the next, as the one that binds comes first. Outside metals each face has its own zero, its vacuum level, so a change of binding energy between faces includes that of their potentials, and spectra wouldn't show it as it stands. Members can differ in their site and coverage, and their own records have the known errors."], "members": [{"member": "0", "note": "2p3/2 of Cl, bonded to 3 Ru of the surface; its sort is unchecked against measurements", "r²SCAN": 198.79, "RPBE": 198.86, "PBEsol": 198.92}, {"member": "1", "note": "2p3/2 of Cl, bonded to 3 Ru of the surface; its sort is unchecked against measurements", "r²SCAN": 198.77, "RPBE": 198.85, "PBEsol": 198.91}], "agreement": {"margin": 0.1, "all methods": {"on_each_member's_sign": {"agree": 2, "disagree": 0}, "on_each_pair's_order": {"agree": 0, "disagree": 0, "too_close_to_tell": 1}}, "RPBE against r²SCAN": {"on_each_member's_sign": {"agree": 2, "disagree": 0}, "on_each_pair's_order": {"agree": 0, "disagree": 0, "too_close_to_tell": 1}, "mean_difference": 0.075, "mean_absolute_difference_as_percent_of_the_mean_size": 0.0, "mean_absolute_difference_in_changes_between_members_as_percent_of_their_mean_size": null}, "PBEsol against r²SCAN": {"on_each_member's_sign": {"agree": 2, "disagree": 0}, "on_each_pair's_order": {"agree": 0, "disagree": 0, "too_close_to_tell": 1}, "mean_difference": 0.135, "mean_absolute_difference_as_percent_of_the_mean_size": 0.1, "mean_absolute_difference_in_changes_between_members_as_percent_of_their_mean_size": null}}}, {"quantity": "O 1s binding energy from the Fermi level, in eV", "methods_and_checks": ["Plane-wave PAW DFT in VASP 6.6.1, as the difference of total energies with and without a core hole, corrected on a surface for the hole's periodic images. Each functional takes the same structure, which r²SCAN+rVV10 in our DFT code relaxed, mostly from a learned potential's proposal. Each element's binding energies are tied to one measured line, so the functionals' agreement on their size shows little, and it's their changes between members that test them. The runs have a frozen core, and on our test molecules r²SCAN's 2p shifts of Al, Si, P and S were on average 6 to 7% larger than all-electron PySCF's, by up to 0.6 eV, and some metals' were off by as large a share or more. A small shift whose initial- and final-state parts nearly cancel can be off by a larger one. A member with unlike atoms of an element gives the sort that its note names. Unless the quantity names an element, that atom can be of another element from one member to the next, as the one that binds comes first. Outside metals each face has its own zero, its vacuum level, so a change of binding energy between faces includes that of their potentials, and spectra wouldn't show it as it stands. Members can differ in their site and coverage, and their own records have the known errors."], "members": [{"member": "0", "note": "1s of O in ClMoO2, bonded to Mo, and to Ru of the surface; its sort is unchecked against measurements", "r²SCAN": 529.96, "RPBE": 530.01, "PBEsol": 530.2}, {"member": "1", "note": "1s of O in MoO2, bonded to Mo, and to Ru of the surface; its sort is unchecked against measurements", "r²SCAN": 529.42, "RPBE": 529.51, "PBEsol": 529.69}], "agreement": {"margin": 0.1, "all methods": {"on_each_member's_sign": {"agree": 2, "disagree": 0}, "on_each_pair's_order": {"agree": 1, "disagree": 0}}, "RPBE against r²SCAN": {"on_each_member's_sign": {"agree": 2, "disagree": 0}, "on_each_pair's_order": {"agree": 1, "disagree": 0}, "mean_difference": 0.07, "mean_absolute_difference_as_percent_of_the_mean_size": 0.0, "mean_absolute_difference_in_changes_between_members_as_percent_of_their_mean_size": 7.4}, "PBEsol against r²SCAN": {"on_each_member's_sign": {"agree": 2, "disagree": 0}, "on_each_pair's_order": {"agree": 1, "disagree": 0}, "mean_difference": 0.255, "mean_absolute_difference_as_percent_of_the_mean_size": 0.0, "mean_absolute_difference_in_changes_between_members_as_percent_of_their_mean_size": 5.6}}}, {"quantity": "shift from the substrate's own line, of a surface atom that the species has changed, in eV", "methods_and_checks": ["Plane-wave PAW DFT in VASP 6.6.1, as the difference of total energies with and without a core hole, corrected on a surface for the hole's periodic images. Each functional takes the same structure, which r²SCAN+rVV10 in our DFT code relaxed, mostly from a learned potential's proposal. Each element's binding energies are tied to one measured line, so the functionals' agreement on their size shows little, and it's their changes between members that test them. The runs have a frozen core, and on our test molecules r²SCAN's 2p shifts of Al, Si, P and S were on average 6 to 7% larger than all-electron PySCF's, by up to 0.6 eV, and some metals' were off by as large a share or more. A small shift whose initial- and final-state parts nearly cancel can be off by a larger one. A member with unlike atoms of an element gives the sort that its note names. Unless the quantity names an element, that atom can be of another element from one member to the next, as the one that binds comes first. Outside metals each face has its own zero, its vacuum level, so a change of binding energy between faces includes that of their potentials, and spectra wouldn't show it as it stands. Members can differ in their site and coverage, and their own records have the known errors."], "members": [{"member": "0", "note": "3d5/2 of surface Ru bonded to 9 Ru, and to O of the species; its sort is unchecked against measurements", "r²SCAN": -0.1, "RPBE": -0.09, "PBEsol": -0.07}, {"member": "1", "note": "3d5/2 of surface Ru bonded to 9 Ru, and to O of the species; its sort is unchecked against measurements", "r²SCAN": 0.01, "RPBE": 0.01, "PBEsol": 0.02}], "agreement": {"margin": 0.1, "all methods": {"on_each_member's_sign": {"agree": 0, "disagree": 0, "too_close_to_tell": 2}, "on_each_pair's_order": {"agree": 0, "disagree": 0, "too_close_to_tell": 1}}, "RPBE against r²SCAN": {"on_each_member's_sign": {"agree": 0, "disagree": 0, "too_close_to_tell": 2}, "on_each_pair's_order": {"agree": 0, "disagree": 0, "too_close_to_tell": 1}, "mean_difference": 0.005, "mean_absolute_difference_as_percent_of_the_mean_size": null, "mean_absolute_difference_in_changes_between_members_as_percent_of_their_mean_size": 9.1}, "PBEsol against r²SCAN": {"on_each_member's_sign": {"agree": 0, "disagree": 0, "too_close_to_tell": 2}, "on_each_pair's_order": {"agree": 0, "disagree": 0, "too_close_to_tell": 1}, "mean_difference": 0.02, "mean_absolute_difference_as_percent_of_the_mean_size": null, "mean_absolute_difference_in_changes_between_members_as_percent_of_their_mean_size": 18.2}}}]}